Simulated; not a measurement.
{"material": "amorphous SiO₂/largely crystalline HfO₂ with an oxide layer of 50% Ag and 50% Ge", "family": "dipole layers between amorphous silica and largely crystalline hafnia", "design": {"dopant": "Ag", "codopant": "Ge", "share": 50}, "added_cations_1e14_per_cm2": {"Ag": 3.63, "Ge": 3.63}, "method": "Learned potentials made this structure. NEP89 quenched the two films, and PET-MAD relaxed them, and then, with every mass set to 25 u, melted the middle of the stack at 5000 K, held it at 3200 K for 4.5 ps, cooled it to 1400 K in 9 ps and then to 100 K, and relaxed it. r²SCAN at 500 eV (PAW, Γ point, dipole correction) then relaxed it for up to 12 steps, towards 0.12 eV/Å. Atoms tagged 0 stayed where the potentials put them, and those tagged 2 moved as one body. The undoped stacks' and crystalline oxides' values were calculated beforehand in the DFT code, with the same PAW files. A threshold shift is the vacuum step of a blank, which is the same stack with a layer of HfO₂, less this stack's.", "check_against_measurements": "This method missed its check: for six elements, differences between mean shifts were 0.32 V off, where 0.25 was allowed and predicting no change gives 0.44. That supports a large change's direction, and not its size. The other quantities are unchecked. No measured shift was compared for Ag. No measured shift was compared for Ge.", "limits": "There is no silicon channel, gate metal or fixed charge, and the layer was put at the interface by hand. The potentials have no explicit long-range electrostatics. PET-MAD's energies favour large dipoles more than r²SCAN's do, so it probably exaggerates differences between layers. The slab's free faces can set its gap. The melt's height is fixed by an assumed volume for each oxide, which the added thickness mostly repeats.", "note": "This is one small glass. Its step scatters from glass to glass by 0.6 to 1.2 V, depending on the layer, so only the mean of many is a prediction. A state's shares are as the DFT code divides it among the atoms, and another division would give other shares.", "zero_of_the_shifts": "The blank only adds HfO₂ to HfO₂, which should shift nothing, yet its vacuum step lies 0.26 ± 0.05 V from that of the stack with no layer, for an unknown cause. So the zero of these shifts is unsure by about that much, and those from the blank were mostly more negative than the measured ones.", "threshold_shift_of_all_cells_V": {"mean": -0.768, "standard_error": 0.079, "cells": 123, "mean_from_the_stack_with_no_layer": -0.512}, "r2SCAN": {"vacuum_step_hafnia_less_silica_eV": -0.332, "slab_gap_eV": 2.745, "highest_filled_state_shares": {"O": 0.4, "Si": 0.0, "Hf": 0.02, "Ag": 0.58, "Ge": 0.01}, "lowest_empty_state_shares": {"O": 0.48, "Si": 0.02, "Hf": 0.06, "Ag": 0.36, "Ge": 0.08}, "threshold_shift_V": -1.227, "largest_force_left_eV_per_angstrom": 0.105, "dopants": {"Ag": {"effective_coordination_number": 3.58, "oxygen_bond_angstrom": 2.337, "share_of_its_oxygens_on_Si": 0.36, "share_of_its_oxygens_on_Hf": 0.86}, "Ge": {"effective_coordination_number": 4.35, "oxygen_bond_angstrom": 1.798, "share_of_its_oxygens_on_Si": 0.12, "share_of_its_oxygens_on_Hf": 0.81}}, "Si_O_Si_bridges": 45, "oxygens_on_one_Si": 6, "O_O_bonds": 0}, "structure_from_the_learned_potentials": {"cell_angstrom": [10.5, 10.5, 29.0], "elements": "O O Si O O O O Si Si O O Si O O O Si O O Si Si Si O O Si O O O Si O O Si Si O O O O O Si Si O O O Si Si O O Si O O Si O O O O O O O O O Si O Si Si O O O O Si Si O O Si O Hf O Hf O Hf Hf O O Hf Hf O O O O Hf O O O O O O O Hf O Hf O Hf O Hf O O Hf O O Hf O O O Hf O Hf O O O O O Hf O O O Hf O O O O Hf Hf O Hf Hf Hf O O O Hf O O O O O Hf Ag Ag O O Ag O O Ag O Ge Ge Ge Ge O O O O O", "tags": "011101000101001110010010000011001100010010101110111010100001101011110111112211121121222211222112111112122111222222221111121112121221121222211222111111111111111111", "positions_angstrom": [[2.293, 9.936, 7.337], [7.829, 0.606, 10.336], [6.121, 9.494, 13.792], [2.544, 5.856, 10.718], [10.026, 10.475, 7.542], [8.46, 6.682, 12.344], [7.614, 9.796, 6.233], [3.198, 8.731, 6.742], [0.568, 2.601, 8.81], [3.932, 1.701, 12.666], [9.346, 1.275, 5.445], [4.097, 0.244, 11.988], [1.461, 1.271, 8.818], [9.196, 4.045, 5.576], [5.136, 3.94, 13.163], [7.117, 6.231, 9.714], [5.061, 9.57, 18.012], [6.15, 9.936, 8.389], [1.002, 10.329, 8.236], [6.277, 4.573, 14.072], [3.392, 6.002, 7.619], [3.493, 7.612, 7.895], [6.366, 6.186, 13.687], [0.441, 7.893, 5.942], [5.853, 1.203, 6.427], [0.282, 7.858, 7.584], [1.754, 5.787, 7.685], [6.083, 5.442, 6.884], [8.191, 5.024, 10.264], [5.18, 0.286, 10.758], [0.398, 6.431, 8.394], [9.341, 2.633, 6.366], [6.121, 6.502, 11.009], [3.785, 3.557, 10.879], [2.081, 8.043, 5.67], [0.166, 2.857, 7.268], [4.703, 9.292, 6.261], [2.903, 4.452, 9.894], [6.062, 10.117, 6.772], [10.09, 9.16, 5.361], [2.543, 3.981, 13.126], [6.029, 2.026, 8.888], [1.228, 6.584, 11.276], [9.2, 10.286, 6.137], [1.094, 9.331, 9.516], [1.477, 3.798, 9.456], [1.192, 9.626, 11.097], [9.614, 5.577, 7.798], [10.362, 0.009, 11.403], [3.848, 3.281, 12.47], [9.886, 2.25, 9.938], [6.267, 6.156, 8.327], [6.754, 8.597, 12.598], [4.55, 5.86, 6.417], [2.613, 10.287, 11.51], [10.116, 6.56, 5.43], [7.469, 5.895, 6.111], [5.995, 3.833, 6.888], [8.076, 2.392, 7.345], [6.338, 0.567, 9.629], [4.62, 9.807, 13.216], [9.087, 5.544, 6.222], [9.222, 1.197, 11.065], [3.85, 4.76, 8.588], [1.277, 8.102, 11.802], [0.043, 5.649, 11.877], [8.325, 7.332, 9.883], [9.15, 6.218, 10.941], [6.465, 2.39, 7.37], [8.897, 1.824, 12.532], [0.206, 6.719, 9.934], [6.888, 7.024, 12.364], [6.738, 2.028, 19.291], [8.268, 0.829, 19.619], [4.563, 0.515, 21.63], [8.055, 1.777, 23.209], [9.835, 9.801, 20.02], [0.94, 5.832, 19.415], [2.719, 3.215, 18.27], [6.301, 2.928, 23.637], [4.424, 4.528, 17.963], [4.518, 6.03, 19.469], [9.801, 4.362, 22.106], [6.309, 9.997, 20.073], [4.562, 5.764, 21.624], [9.808, 0.486, 23.583], [1.052, 0.52, 21.625], [4.557, 7.024, 23.206], [1.408, 1.662, 17.476], [8.538, 6.156, 15.562], [9.811, 8.177, 23.636], [8.058, 8.493, 21.822], [4.56, 8.491, 21.817], [6.184, 7.318, 19.732], [0.805, 9.583, 17.939], [4.556, 1.777, 23.209], [6.96, 2.254, 16.317], [6.302, 3.291, 17.89], [9.578, 3.02, 16.075], [8.157, 1.808, 14.691], [2.736, 6.887, 19.155], [1.053, 1.777, 23.207], [5.146, 6.699, 17.322], [1.052, 3.244, 21.816], [1.054, 7.028, 23.202], [2.894, 9.868, 19.937], [2.672, 1.818, 19.695], [9.775, 4.989, 16.571], [6.312, 0.486, 23.58], [4.555, 3.238, 21.814], [2.805, 5.735, 23.568], [9.808, 9.614, 22.109], [8.051, 5.77, 21.625], [2.804, 4.358, 22.103], [8.053, 3.243, 21.818], [1.047, 5.768, 21.622], [3.135, 3.867, 16.048], [0.031, 6.773, 17.518], [6.274, 4.689, 19.874], [6.793, 6.895, 16.016], [0.612, 4.951, 14.969], [2.805, 8.175, 23.634], [2.771, 4.519, 19.945], [4.448, 0.575, 19.494], [1.043, 4.45, 17.91], [6.306, 5.735, 23.582], [7.687, 7.54, 17.768], [6.305, 8.176, 23.639], [9.67, 8.552, 18.325], [6.311, 9.61, 22.111], [8.063, 0.519, 21.627], [1.046, 0.543, 19.378], [8.047, 5.827, 19.528], [6.304, 4.362, 22.108], [9.92, 1.75, 19.272], [9.803, 2.928, 23.636], [2.805, 0.485, 23.576], [8.057, 7.024, 23.21], [2.804, 2.926, 23.634], [6.885, 0.384, 14.086], [9.67, 7.189, 19.763], [1.058, 8.494, 21.812], [9.802, 5.736, 23.578], [2.808, 9.61, 22.109], [2.939, 8.665, 17.708], [5.613, 0.417, 16.287], [6.22, 8.59, 15.151], [7.963, 4.681, 17.806], [1.596, 7.019, 16.03], [5.822, 4.858, 15.663], [1.36, 2.163, 14.766], [9.841, 3.824, 13.006], [3.416, 6.434, 15.152], [0.298, 1.705, 16.108], [4.171, 5.436, 16.325], [1.922, 3.827, 14.752], [6.507, 8.772, 18.711], [7.984, 9.861, 18.205], [7.593, 3.702, 14.036], [9.714, 4.7, 19.997], [4.501, 2.018, 17.993], [9.623, 0.575, 15.498]]}, "structure_after_r2SCAN": {"cell_angstrom": [10.5, 10.5, 29.0], "elements": "O O Si O O O O Si Si O O Si O O O Si O O Si Si Si O O Si O O O Si O O Si Si O O O O O Si Si O O O Si Si O O Si O O Si O O O O O O O O O Si O Si Si O O O O Si Si O O Si O Hf O Hf O Hf Hf O O Hf Hf O O O O Hf O O O O O O O Hf O Hf O Hf O Hf O O Hf O O Hf O O O Hf O Hf O O O O O Hf O O O Hf O O O O Hf Hf O Hf Hf Hf O O O Hf O O O O O Hf Ag Ag O O Ag O O Ag O Ge Ge Ge Ge O O O O O", "tags": "011101000101001110010010000011001100010010101110111010100001101011110111112211121121222211222112111112122111222222221111121112121221121222211222111111111111111111", "positions_angstrom": [[2.293, 9.936, 7.337], [7.796, 0.566, 10.277], [5.908, 9.442, 13.677], [2.515, 5.824, 10.73], [10.026, 10.475, 7.542], [8.314, 6.628, 12.362], [7.614, 9.796, 6.233], [3.198, 8.731, 6.742], [0.568, 2.601, 8.81], [3.875, 1.652, 12.672], [9.346, 1.275, 5.445], [3.999, 0.224, 11.915], [1.461, 1.271, 8.818], [9.196, 4.045, 5.576], [4.744, 4.07, 13.009], [7.121, 6.237, 9.7], [4.541, 9.668, 17.66], [6.15, 9.936, 8.389], [1.002, 10.329, 8.236], [5.936, 4.587, 13.907], [3.392, 6.002, 7.619], [3.493, 7.612, 7.895], [6.084, 6.205, 13.572], [0.441, 7.893, 5.942], [5.853, 1.203, 6.427], [0.282, 7.858, 7.584], [1.754, 5.787, 7.685], [6.083, 5.442, 6.884], [8.195, 5.037, 10.241], [5.123, 0.292, 10.725], [0.398, 6.431, 8.394], [9.341, 2.633, 6.366], [6.058, 6.481, 10.927], [3.635, 3.39, 10.756], [2.081, 8.043, 5.67], [0.166, 2.857, 7.268], [4.703, 9.292, 6.261], [2.85, 4.44, 9.86], [6.062, 10.117, 6.772], [10.09, 9.16, 5.361], [2.178, 3.782, 12.871], [6.029, 2.026, 8.888], [1.207, 6.6, 11.271], [9.2, 10.286, 6.137], [1.031, 9.321, 9.497], [1.404, 3.852, 9.411], [1.117, 9.64, 11.071], [9.614, 5.577, 7.798], [10.28, 0.001, 11.388], [3.591, 3.191, 12.357], [9.867, 2.23, 9.912], [6.267, 6.156, 8.327], [6.632, 8.588, 12.505], [4.55, 5.86, 6.417], [2.511, 10.378, 11.392], [10.116, 6.56, 5.43], [7.469, 5.895, 6.111], [5.995, 3.833, 6.888], [8.076, 2.392, 7.345], [6.302, 0.562, 9.62], [4.396, 9.668, 13.081], [9.087, 5.544, 6.222], [9.152, 1.186, 11.019], [3.85, 4.76, 8.588], [1.274, 8.126, 11.776], [-0.017, 5.745, 11.915], [8.31, 7.358, 9.918], [9.1, 6.24, 10.986], [6.465, 2.39, 7.37], [8.719, 1.829, 12.439], [0.213, 6.713, 9.923], [6.752, 7.012, 12.312], [6.294, 2.156, 19.01], [7.758, 0.882, 19.268], [4.041, 0.609, 21.298], [7.533, 1.871, 22.876], [9.318, 9.876, 19.689], [0.467, 5.913, 19.104], [2.25, 3.281, 17.994], [5.779, 3.022, 23.305], [3.918, 4.599, 17.684], [4.017, 6.141, 19.145], [9.28, 4.456, 21.774], [5.79, 10.103, 19.733], [4.041, 5.859, 21.292], [9.286, 0.58, 23.251], [0.53, 0.614, 21.293], [4.035, 7.118, 22.874], [0.999, 1.682, 17.214], [8.209, 6.195, 15.302], [9.289, 8.272, 23.303], [7.537, 8.587, 21.49], [4.038, 8.586, 21.485], [5.614, 7.461, 19.418], [0.31, 9.639, 17.623], [4.034, 1.871, 22.876], [6.515, 2.268, 16.088], [5.818, 3.38, 17.608], [9.177, 2.987, 15.837], [7.77, 1.819, 14.542], [2.235, 6.982, 18.817], [0.531, 1.872, 22.875], [4.676, 6.745, 17.009], [0.53, 3.338, 21.484], [0.533, 7.122, 22.87], [2.369, 9.925, 19.611], [2.18, 1.89, 19.421], [9.382, 4.97, 16.319], [5.79, 0.581, 23.248], [4.033, 3.333, 21.482], [2.283, 5.829, 23.236], [9.286, 9.708, 21.777], [7.529, 5.864, 21.293], [2.282, 4.452, 21.771], [7.531, 3.337, 21.486], [0.525, 5.862, 21.29], [2.732, 3.839, 15.761], [-0.412, 6.807, 17.241], [5.781, 4.8, 19.529], [6.457, 6.832, 15.843], [0.223, 4.874, 14.703], [2.284, 8.269, 23.302], [2.257, 4.607, 19.636], [3.915, 0.631, 19.182], [0.584, 4.49, 17.598], [5.784, 5.829, 23.25], [7.258, 7.529, 17.582], [5.784, 8.271, 23.307], [9.185, 8.598, 18.028], [5.789, 9.704, 21.779], [7.541, 0.614, 21.295], [0.542, 0.61, 19.069], [7.573, 5.909, 19.207], [5.782, 4.456, 21.776], [9.41, 1.8, 18.898], [9.281, 3.023, 23.303], [2.284, 0.58, 23.244], [7.535, 7.119, 22.878], [2.282, 3.02, 23.302], [6.549, 0.392, 13.896], [9.223, 7.267, 19.484], [0.536, 8.588, 21.48], [9.28, 5.83, 23.246], [2.287, 9.704, 21.777], [2.43, 8.784, 17.324], [4.858, 0.605, 15.874], [5.984, 8.575, 15.038], [7.482, 4.768, 17.461], [1.155, 7.014, 15.69], [5.422, 4.828, 15.474], [0.949, 2.064, 14.519], [9.506, 3.865, 12.836], [2.976, 6.381, 14.794], [-0.118, 1.648, 15.867], [3.726, 5.461, 16.028], [1.514, 3.726, 14.491], [5.981, 8.876, 18.377], [7.465, 9.898, 17.861], [7.228, 3.694, 13.808], [9.21, 4.773, 19.643], [4.032, 2.086, 17.71], [9.187, 0.515, 15.333]]}, "run_times": ["melt and quench of 2 cells with the learned potential PET-MAD, 64 runs (162 atoms): 2,078 to 6,622 s each on 4 vCPUs (AMD EPYC, Intel Xeon).", "r²SCAN relaxation, 127 runs (162 atoms): 109 to 910 s each on 16 vCPUs (AMD EPYC, Intel Xeon).", "HSE06 single point, 3 runs (162 atoms): 580 to 706 s each on 16 vCPUs (AMD EPYC)."]}